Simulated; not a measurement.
{"material": "AlN with Zr on 6.25% of the cation sites and compensating vacancies on 2.08% of the cation sites, as a (0001) film at -2% biaxial strain", "series": ["AlN with 3 X on cation sites and 1 cation vacancy, in a cell of 48 formula units, as a film at -2% strain: the element X changes", "AlN with 3 Zr on cation sites and 1 cation vacancy, in a cell of 48 formula units, as a film: the strain changes"], "method": "Plane-wave PAW DFT in our DFT code, with static nuclei, in a neutral periodic cell of 48 formula units, Al44Zr3N48. Structures were searched with the learned potential PET-MAD, which also proposed the steps, and relaxed on r²SCAN+rVV10's forces at the k-point (¼, ¼, ¼). Values in r²SCAN, PBEsol and LDA are each relaxed again in that functional, on its own lattice, and HSE06's are single points on the r²SCAN+rVV10 structures. Energies, gaps and charges are taken on four k-points that include Γ, after a search for lower electronic states, which also tries spin in the main method, and in the others if the gap is narrow. A gap is between the last filled and the first empty level there, a defect's included. The smooth cutoff is centred at 570 eV, or 510 eV in HSE06. The film is a bulk cell with no surfaces, whose plane is held at this strain from the same composition's stress-free wurtzite phase (positive is tensile). Its height is free. The cations are in one fixed quasi-random arrangement. Coordinations are Hoppe's effective ones, with their weighted bond lengths. PET-MAD tried each compensating vacancy or guest anion on each site in turn, separately in each stress-free phase. The layered structure is the wurtzite's own cell, relaxed with each column's mean buckling held at zero, so it needn't be a minimum. Two cells' levels are lined up by the mean electrostatic potential at their N atoms. There is no vibrational, surface or interface energy.", "known_errors": ["The checks against measurements give mean differences, for r²SCAN+rVV10 unless another method is named. Our marks were set beforehand. A value's is in brackets, and changes between compositions or stresses have to be within 50% of their size, with 80% going the right way.", "The lattice constant a, against AlScN and GaScN films: 0.8% off on 13 values (mark 1%); the changes are 31% off; 9 of 9 go the right way. This met our marks.", "The ratio c/a, against AlScN, AlBN, GaScN and ZnMgO films: 0.9% off on 20 values (mark 1.5%); the changes are 33% off; 12 of 12 go the right way. This met our marks.", "The HSE06 gap, against AlScN, AlBN, AlYN and ZnMgO films: 12% off on 13 values (mark 10%); the changes are 39% off; 7 of 8 go the right way. This missed our marks.", "The dopant's share past which rock salt is lower than wurtzite, against where it first appears in films: 33% off on 4 values (mark 25%). This missed our marks. It's 49% against 35 to 40% in AlScN, 37% against 58% in ZnMgO, and 19% against 30% in AlCrN.", "Other dopants weren't checked, nor the effects of vacancies or strain.", "VASP's r²SCAN+rVV10 differs by 1% on 7 energies (of 339 meV per formula unit on average).", "In undoped crystals, on 33 energies (of 350 meV per formula unit on average), the differences from the RPA are 3% for r²SCAN+rVV10, 5% for r²SCAN, 9% for PBEsol, 6% for LDA and 4% for HSE06.", "A doped cell's stress-free phases are searched twice, the second time harder. So a lower form may remain.", "Another quasi-random arrangement of the dopants changed 36 energies between phases by 5% on average, and 27 meV per formula unit at most."], "energy_over_the_wurtzite_phase_meV_per_formula_unit": {"layered hexagonal (held flat)": {"r²SCAN+rVV10": 471.9, "r²SCAN": 474.7, "PBEsol": 431.8, "LDA": 442.4, "HSE06": 464.9, "methods_agree_on_the_sign": "yes"}}, "lowest_of_these": {"r²SCAN+rVV10": "wurtzite", "r²SCAN": "wurtzite", "PBEsol": "wurtzite", "LDA": "wurtzite", "HSE06": "wurtzite"}, "changes": {"from": "AlN with Zr on 6.25% of the cation sites and compensating vacancies on 2.08% of the cation sites, as a (0001) film at 0% biaxial strain", "the layered hexagonal (held flat) phase's energy over the wurtzite phase's, in meV per formula unit": {"r²SCAN+rVV10": 144.3, "r²SCAN": 141.1, "PBEsol": 141.4, "LDA": 147.8, "HSE06": 142.3, "methods_agree_on_the_sign": "yes"}, "the wurtzite phase's gap, in eV": {"r²SCAN+rVV10": -0.02, "r²SCAN": -0.01, "PBEsol": -0.03, "LDA": -0.03, "HSE06": -0.02, "methods_agree_on_the_sign": "too close to tell"}, "the wurtzite phase's last filled and first empty levels, in eV": {"HSE06": [0.04, 0.02]}}, "phases": {"wurtzite": {"search": "PET-MAD relaxed 17 starts, of which 17 kept this phase, and r²SCAN+rVV10 refined 1.", "r²SCAN+rVV10": {"a_A": 3.086, "c_A": 5.025, "c_over_a": 1.628, "mean_u": 0.3808, "least_and_most_buckling_of_a_column_A": [0.42, 0.66], "volume_per_cation_site_A3": 20.72, "by_element": {"Al": {"coordination": 4.0, "bond_A": 1.874, "bader_charge_e": 2.5}, "Zr": {"coordination": 3.9, "bond_A": 2.034, "bader_charge_e": 2.29}, "N": {"coordination": 3.9, "bond_A": 1.88, "bader_charge_e": -2.44}}, "mean_stress_in_the_plane_GPa": -9.3}, "r²SCAN": {"a_A": 3.089, "c_A": 5.033}, "PBEsol": {"a_A": 3.095, "c_A": 5.034}, "LDA": {"a_A": 3.071, "c_A": 4.993}, "gap_eV": {"r²SCAN+rVV10": 2.84, "r²SCAN": 2.86, "PBEsol": 2.4, "LDA": 2.38, "HSE06": 3.69}, "lowest_sites_found": [{"what": "cation vacancy", "bonded_sites": ["N", "N", "N", "N"], "nearest_dopant_A": 3.1}]}, "layered hexagonal (held flat)": {"r²SCAN+rVV10": {"a_A": 3.086, "c_A": 4.57, "c_over_a": 1.481, "mean_u": 0.5, "least_and_most_buckling_of_a_column_A": [0.0, 0.0], "volume_per_cation_site_A3": 18.85, "by_element": {"Al": {"coordination": 3.3, "bond_A": 1.79, "bader_charge_e": 2.52}, "Zr": {"coordination": 4.0, "bond_A": 1.996, "bader_charge_e": 2.3}, "N": {"coordination": 3.2, "bond_A": 1.799, "bader_charge_e": -2.46}}, "mean_stress_in_the_plane_GPa": -42.2}, "r²SCAN": {"a_A": 3.089, "c_A": 4.594}, "PBEsol": {"a_A": 3.095, "c_A": 4.557}, "LDA": {"a_A": 3.071, "c_A": 4.503}, "gap_eV": {"r²SCAN+rVV10": 2.83, "r²SCAN": 2.87, "PBEsol": 2.35, "LDA": 2.32, "HSE06": 3.59}, "last_filled_and_first_empty_levels'_shifts_from_the_wurtzite_phase_eV": {"HSE06": [0.23, 0.14]}}}, "r²SCAN+rVV10_structure_of_the_wurtzite_phase": {"cell_A": [[9.258, 0.0, 0.0], [0.0, 10.69, 0.0], [0.0, 0.0, 10.05]], "fractional_positions": {"Al": "0.0004 0.0034 0.0013; 0.1637 0.2543 0.0005; 0.0014 0.1666 0.2504; 0.1639 0.4183 0.2494; 0.9955 0.0004 0.5014; 0.1630 0.2566 0.5027; 0.9992 0.1691 0.7529; 0.1627 0.4194 0.7562; 0.9918 0.4995 0.9984; 0.1655 0.7474 0.0005; 0.0038 0.6648 0.2507; 0.1617 0.9130 0.2445; 0.9991 0.4990 0.5010; 0.1623 0.7450 0.5015; 0.0003 0.6661 0.7490; 0.1616 0.9157 0.7576; 0.3306 0.0010 0.0039; 0.5006 0.2500 0.0049; 0.3291 0.1699 0.2457; 0.4953 0.4095 0.2542; 0.5034 0.2504 0.4989; 0.3303 0.1660 0.7597; 0.3327 0.5010 0.0047; 0.4945 0.7537 0.9926; 0.3285 0.6666 0.2520; 0.5009 0.9174 0.2450; 0.3300 0.5018 0.4985; 0.5060 0.7439 0.5020; 0.3299 0.6710 0.7502; 0.5032 0.9152 0.7557; 0.6681 0.0003 0.9995; 0.8327 0.2541 0.9982; 0.6681 0.1652 0.2490; 0.8374 0.4078 0.2501; 0.6724 0.9989 0.5005; 0.8341 0.2484 0.5012; 0.6701 0.1617 0.7525; 0.8400 0.4178 0.7539; 0.8402 0.7559 0.9923; 0.8371 0.9195 0.2497; 0.6738 0.5014 0.4901; 0.8329 0.7494 0.5007; 0.6736 0.6701 0.7633; 0.8359 0.9180 0.7502", "Zr": "0.3320 0.9994 0.4973; 0.5063 0.4187 0.7526; 0.6679 0.6573 0.2129", "N": "0.0016 0.0024 0.1895; 0.1643 0.2526 0.1895; 0.0025 0.1657 0.4407; 0.1653 0.4191 0.4381; 0.0019 0.0024 0.6893; 0.1681 0.2518 0.6920; 0.0017 0.1661 0.9398; 0.1655 0.4207 0.9435; 0.9974 0.5004 0.1898; 0.1663 0.7476 0.1889; 0.9980 0.6645 0.4394; 0.1526 0.9088 0.4338; 0.0032 0.5015 0.6871; 0.1651 0.7537 0.6887; 0.0018 0.6672 0.9361; 0.1655 0.9154 0.9450; 0.3301 0.0008 0.1976; 0.4986 0.2443 0.1931; 0.3310 0.1798 0.4349; 0.4987 0.4170 0.4494; 0.3313 0.9979 0.7021; 0.4993 0.2339 0.6860; 0.3302 0.1659 0.9462; 0.4828 0.4086 0.9448; 0.3330 0.5005 0.1951; 0.4804 0.7566 0.1817; 0.3335 0.6693 0.4408; 0.5128 0.9095 0.4346; 0.3215 0.5075 0.6858; 0.5017 0.7494 0.6920; 0.3309 0.6668 0.9372; 0.4969 0.9222 0.9419; 0.6681 0.9978 0.1886; 0.8354 0.2437 0.1890; 0.6670 0.1643 0.4387; 0.8388 0.4116 0.4402; 0.6674 0.9969 0.6888; 0.8317 0.2485 0.6883; 0.6655 0.1660 0.9402; 0.8461 0.4089 0.9321; 0.6658 0.4776 0.2146; 0.8538 0.7588 0.1821; 0.6697 0.6682 0.4344; 0.8345 0.9161 0.4387; 0.6855 0.5115 0.6816; 0.8362 0.7532 0.6901; 0.6675 0.6851 0.9497; 0.8368 0.9230 0.9371"}}, "run_times": ["one phase's search with PET-MAD, and its r²SCAN+rVV10 relaxations in our DFT code, 2 runs (95 atoms): 582 to 1,042 s each on 4 vCPUs (AMD EPYC).", "one phase's r²SCAN+rVV10 relaxations in our DFT code as a clamped film, with starts and steps from PET-MAD (95 atoms): 196 s on 8 vCPUs (Intel Xeon).", "one route's r²SCAN+rVV10 relaxations and elastic bands in our DFT code, with starts and steps from PET-MAD (95 atoms): 671 s on 8 vCPUs (AMD EPYC 9755).", "r²SCAN+rVV10 single points in our DFT code, with a search for lower electronic states and Bader charges (95 atoms): 412 s on 8 vCPUs (AMD EPYC 9755).", "the phases, bands and saddle relaxed again in r²SCAN, in our DFT code, with steps from PET-MAD (95 atoms): 434 s on 8 vCPUs (AMD EPYC 9755).", "r²SCAN single points in our DFT code, with a search for lower electronic states (95 atoms): 144 s on 8 vCPUs (AMD EPYC 9755).", "the phases, bands and saddle relaxed again in PBEsol, in our DFT code, with steps from PET-MAD (95 atoms): 305 s on 8 vCPUs (AMD EPYC 9755).", "PBEsol single points in our DFT code, with a search for lower electronic states (95 atoms): 56 s on 8 vCPUs (AMD EPYC 9755).", "the phases, bands and saddle relaxed again in LDA, in our DFT code, with steps from PET-MAD (95 atoms): 327 s on 8 vCPUs (AMD EPYC 9755).", "LDA single points in our DFT code, with a search for lower electronic states (95 atoms): 46 s on 8 vCPUs (AMD EPYC 9755).", "HSE06 single points in our DFT code, with a search for lower electronic states (95 atoms): 22 s on one H100."]}